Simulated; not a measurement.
{"formula": "GeS2", "space_group": "I-42d", "property": "point defect", "of": {"defect": "Ho on Ge's site"}, "method": {"name": "HSE06 supercell at one k-point, with the atoms held where r²SCAN left them after a search in PBEsol, and corrected for its size, with the 4f electrons of Ho held in the core, as many as Ho³⁺ has", "program": "VASP 6.6.1, with our DFT code for the band gap and the permittivities, and pydefect 0.10.1 for the correction", "known_error": "This sort of defect wasn't checked systematically, but donors' levels deeper than 0.1 eV were 0.3 eV from measured ones on average, and anion vacancies' 0.5 eV; any level at which the 4f shell of Ho gains or loses an electron is missing, and so is any charge that needs one."}, "notes": ["Charges from +3 to −1 were calculated, in a supercell of 48 atoms whose images lie 11.4 Å apart. There, at one mean-value k-point, away from Γ, VASP relaxed 17 defect structures with PBEsol, and then, with r²SCAN, the best at each charge that the defect held. A relaxation stops, often at its first step in the second functional, once it is predicted to gain under 4 meV more in the first or 8 meV in the second, and that gain is counted. One that runs out of steps may have up to 50 meV left. The size correction (after Kumagai and Oba) uses a static permittivity of 7.5 to 9.0 by axis.", "VASP then ran HSE06 on six of the defect's structures and on the perfect cell, with the atoms held. Those are the states that were stable in r²SCAN or might become so, and the hybrid hasn't tested any other charge. The valence-band top is the perfect cell's highest level, moved by r²SCAN's step from its k-point to the true top, and the gap of 3.7 eV is HSE06's by our DFT code.", "The remaining notes are on the crystal's structure and ground state.", "The measured crystal that matches it was made under high pressure, and may be only metastable at normal pressure.", "A real form can lie above another if it is made at high pressure or temperature. DFT can also misrank two forms, as r²SCAN puts rutile above anatase, and hcp Co above bcc.", "The gap in r²SCAN is typically 20 to 30% too narrow, by our tests."], "caution": "Some of these results are doubtful; see the notes after them.", "values": {"host_band_gap_eV": 3.7, "stable_charges": [3, -1], "transition_levels": [{"charges": "+3/-1", "above_valence_band_eV": 1.02, "below_conduction_band_eV": 2.68}]}, "structure": {"cell": {"a": 5.676, "c": 9.018}, "sites": [["Ge", "4a", 0, 0, 0], ["S", "8d", 0.2283, 0.25, 0.125]], "relaxed_in": "r²SCAN", "starting_structure": "a measured one from the Crystallography Open Database"}, "ground_state": {"method": "r²SCAN", "program": "our DFT code", "energy_above_hull_meV_per_atom": 7, "magnetic_order": "none"}, "notes_on_the_results": {"notes": ["As the Fermi level rises through the gap, the defect's charge goes from +3 to −1. (+3/−1) lies 1.02 eV above the valence-band top and 2.68 eV below the conduction-band bottom. It takes more than one electron at once (negative U), and there the charge +2 lies 0.48 eV higher, +1 lies 0.32 eV higher and 0 lies 0.34 eV higher.", "Counting from the valence-band top, the study from r²SCAN's energies, in the same gap, has (+3/−1) at 0.94 eV.", "At a charge of −1, it has 4 S at 2.58 Å, where Ge had 4 S at 2.23 Å. At a charge of +3, it has 7 S at 2.54 to 3.08 Å, where Ge had 4 S at 2.23 Å (of which 1 S is now 3.55 Å away), and lies 2.7 Å off the site, and one S atom has moved 2.6 Å off its site.", "At a charge of +3 at least one starting structure didn't settle, or rearranged the whole cell, and is left out. The 4f electrons of Ho are held in the core, so any band edge, level or trapping that they would bring is left out.", "At a charge of +3 it has moved so far that it is really an interstitial beside a vacancy. This Ho has no valence electron left to give once the defect's charge is −1, so at +3 the further holes are on the host's atoms, some of which may have formed a new bond. Only the nearest neighbours are listed, so longer bonds may be left out.", "HSE06 often makes so wide a gap too narrow, by a few tenths of an eV or, in the widest, by over 2 eV, so levels may lie further from one edge or both than is given, and one just inside the true gap may be missed.", "The remaining notes are on the crystal's structure and ground state.", "Its volume ends 6% larger than in the measured structure from which it began, which is beyond the usual error.", "The crystal lies 7 meV per atom above another structure of this formula, a measured one (COD 2106673) in space group P2_1/c, whose strongest bonds, judged by their lengths, form layers."]}, "run_times": {"this_property": ["Our DFT code, r²SCAN single point (6 atoms, 75 k-points): 5 s on 4 vCPUs (AMD EPYC).", "Our DFT code, HSE06 single point with band energies (6 atoms, 75 k-points, bands at 7 k-points): 40 s on 16 vCPUs (AMD EPYC).", "Our DFT code, r²SCAN single point with band energies (6 atoms, 5×5×5 k-mesh, bands at 4 k-points): 6 s on 4 vCPUs (AMD EPYC).", "Our DFT code, r²SCAN DFPT Γ-point phonons, permittivity and Born charges with their ground state (6 atoms, 75 k-points, further k-points of its own for the field's response): 14 s on 16 vCPUs (AMD EPYC).", "pydefect, finite-size charge corrections, 26 runs: 1 to 4 s each on 4 vCPUs (AMD EPYC), summing to 60 s.", "Its runs, timed or not, include those on the perfect crystal, and the semilocal search for the defect's structures."]}}